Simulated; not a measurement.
{"formula": "Ir2VGa", "space_group": "I4/mmm", "property": "plasma frequency and Fermi velocity", "method": {"name": "r²SCAN", "program": "The DFT code and BoltzTraP2 26.3.1", "known_error": "In our tests on 28 metals, its plasma frequencies missed the measured ones by 13% in the median and were mostly too high, most of all in the magnets Fe and FeSn, at 1.7 and 2.6 times the measured."}, "notes": ["BoltzTraP2 interpolated the bands from 440 irreducible k-points. The sums over the Fermi surface are at 300 K, without spin–orbit coupling. The plasma frequency is Drude's, unscreened. All electrons are taken to have one mean free path λ, which isn't calculated. Correlations that make electrons heavier are left out.", "These are the figures of the magnetic order that is given, and can change much with that order.", "The remaining notes are on the crystal's structure and ground state.", "r²SCAN can give a metal moments that are too large, or that the real one lacks, and can choose the wrong order."], "caution": "The crystal's structure or ground state is in some doubt; see the notes after the results.", "values": {"plasma_frequency_eV": 3.75, "rms_fermi_velocity_1e5_m_per_s": 3.53, "resistivity_times_mean_free_path_1e-16_ohm_m2": 15.3, "lowest_plasma_frequency_eV": 2.64, "highest_plasma_frequency_eV": 5.31, "resistivity_times_mean_free_path_along_best_axis_1e-16_ohm_m2": 8.68, "resistivity_times_mean_free_path_along_worst_axis_1e-16_ohm_m2": 24.5, "spin_polarisation_of_current_percent": -18}, "structure": {"cell": {"a": 3.966, "c": 7.046}, "sites": [["Ir", "4d", 0, 0.5, 0.25], ["V", "2a", 0, 0, 0], ["Ga", "2b", 0, 0, 0.5]], "relaxed_in": "r²SCAN", "starting_structure": "a calculated one from the Alexandria database"}, "ground_state": {"method": "r²SCAN", "program": "dft", "energy_above_hull_meV_per_atom": 8, "magnetic_order": "ferromagnetic"}, "notes_on_the_results": {"notes": ["The plasma frequency is 2.64 eV in the ab plane and 5.31 along c, with a root mean square of 3.75.", "The resistivity times λ is 24.5 × 10⁻¹⁶ Ω m² in the ab plane and 8.68 along c, with a harmonic mean of 15.3.", "The mean plasma frequency is 2.39 eV for the majority spin and 2.89 eV for the minority spin, which add in squares. In these sums the two spins have 0.41 and 0.19 states per eV and atom, with root-mean-square velocities of 2.74 and 4.80 × 10⁵ m/s. With one relaxation time, the current's spin polarisation is 18%, in favour of the minority spin.", "The remaining notes are on the crystal's structure and ground state.", "In its magnetic order, a distortion shifts atoms by up to 0.03 Å, which is averaged out in the structure that is given."]}, "run_times": {"this_property": ["r²SCAN single point with band energies, 5 runs (8 atoms, 1,944 k-points, spin-polarised): from 29 s (bands at 75 k-points) to 43 s (bands at 320 k-points) on 16 vCPUs (Intel Xeon), summing to 3.0 min.", "BoltzTraP2, band interpolation and Boltzmann transport, 3 runs (8 atoms, 20 bands): from 7 s (192 irreducible k-points) to 8 s (440 irreducible k-points) on 4 vCPUs (AMD EPYC), summing to 23 s.", "Together these used 50 vCPU-minutes."]}}